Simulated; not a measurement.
{"formula": "SrMgGe2O6", "space_group": "C2/c", "property": "refractive index and optical absorption", "method": {"name": "r²SCAN by independent particles, moved to HSE06's gap, without excitons, local fields, phonons or spin–orbit coupling", "program": "dft", "known_error": "In our tests on 54 crystals with direct gaps over 1.2 eV, it missed the refractive index measured below the gap by 3% on average, while Abbe numbers were about a quarter too high, and absorption near the edge was often only half the measured."}, "notes": ["The remaining notes are on the crystal's structure and ground state.", "The gap in r²SCAN is typically 20 to 30% too narrow, by our tests."], "caution": "The crystal's structure or ground state is in some doubt; see the notes after the results.", "structure": {"cell": {"a": 10.206, "b": 10.436, "c": 5.815, "beta": 110.45}, "sites": [["Sr", "4e", 0, 0.1122, 0.25], ["Mg", "4e", 0, 0.7722, 0.25], ["Ge", "8f", 0.1927, 0.4197, 0.1942], ["O", "8f", 0.1057, 0.28, 0.0791], ["O", "8f", 0.125, 0.0937, 0.6942], ["O", "8f", 0.1485, 0.4628, 0.4565]], "relaxed_in": "r²SCAN", "starting_structure": "a calculated one from the Alexandria database"}, "values": {"refractive_index_at_long_wavelengths": 1.67, "electronic_permittivity": 2.78, "refractive_index_at_589_nm": 1.69, "refractive_index_at_589_nm_by_polarisation": {"at 10° from a": 1.67, "along b": 1.69, "at 10° from c": 1.71}, "birefringence_at_long_wavelengths": 0.037, "birefringence_at_589_nm": 0.038, "abbe_number": 48, "onset_of_direct_absorption_at_1_per_μm_eV": 5.24, "onset_above_band_gap_eV": 0.22, "onset_of_direct_absorption_at_10_per_μm_eV": 6.04, "direct_absorption_at_589_nm_per_μm": 0, "efficiency_of_an_ideal_solar_cell_0.5_μm_thick_by_direct_absorption_percent": 0.0}, "ground_state": {"method": "r²SCAN", "program": "dft", "energy_above_hull_meV_per_atom": 112, "magnetic_order": "none"}, "notes_on_the_results": {"notes": ["Every transition is moved up by 1.14 eV, which makes the least direct gap 5.19 eV, as in HSE06. The band gap in HSE06 is 5.02 eV, and without phonons nothing is absorbed between the two.", "The transition across r²SCAN's least direct gap, at Γ, is allowed: its Kane energy 2|p|²/m is 1.78 eV, as a mean over polarisations. That is summed over the 2 transitions within about 0.03 eV of the lowest.", "Some polarisation reaches 1 per μm at 5.19 eV, and at 5.60 eV all of them do, a spread of 0.40 eV. The first polarisation lies at 17° from a and the last at 41° from c, 86° apart.", "Up to 12 eV, the mean ε₂, smoothed by 0.1 eV, has a peak of 1.6 at 8.2 eV.", "The onsets share the error of HSE06's gap. In our tests on crystals other than halides to which it gave 4 to 6 eV, HSE06 missed 14 measured band gaps by 0.4 eV on average, nearly always too narrow, and 28 edges of absorption by as much, either way.", "The remaining notes are on the crystal's structure and ground state.", "The crystal lies 112 meV per atom above another structure of this formula, one built by analogy with a form of CaMgGe₂O₆, in space group C2/c too but with its atoms arranged differently."]}, "run_times": {"this_property": ["HSE06 single point with band energies (20 atoms, 24 k-points, bands at 3 k-points): 17 s on 16 vCPUs (AMD EPYC).", "r²SCAN single point with independent-particle optics (20 atoms, 60 k-points, 30-point k-mesh for the optics, 156 bands, k·p interpolation between the k-points): 76 s on 4 vCPUs (AMD EPYC).", "r²SCAN single point with independent-particle optics (20 atoms, 60 k-points, 1 k-point for the optics, 46 empty bands): 24 s on 4 vCPUs (AMD EPYC).", "Together these used 11 vCPU-minutes."]}}